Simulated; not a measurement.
{"formula": "Y2MgAg", "space_group": "Fm-3m", "property": "orbital make-up of the electronic states", "method": {"name": "r²SCAN, with Löwdin's projections of the states", "program": "our DFT code", "known_error": "In our tests on 61 crystals, our DFT code and VASP agreed within 0.05 eV on a centre and 1 point on a share nine times in ten, but another choice of orbitals often changes a share by 10 to 60% of itself, and typically moves a centre by 0.1 eV, or by 0.3 for an early metal's d and 0.7 for a metal's p."}, "notes": ["Our DFT code projects the states on free atoms' orbitals, made orthogonal by Löwdin's method, and our own script averages over energy, so counts and shares are approximate.", "A shell's centre is the mean energy of the middle 80% of its filled states, over all its element's atoms, and its marks are the means around their 10% and 90% points. Its count includes its share of the bonds, so a formally empty shell has one too.", "Energies are from the Fermi level, and states are counted down to −12 eV, or −17 for Y 4d. A shell may have gaps between its marks, so its centre is a mean and needn't be a level. Weight in a distant band can pull a mark far out, and the centre too.", "Densities of states are of both spins, and are converged to about 5%, except beside narrow peaks and in dips. Those at the Fermi level are averaged over about 0.1 eV, so beside a steep edge they take in its tail.", "The rest of the states lies in shells that aren't named, such as most elements' outer s, or in no orbital, as between the atoms. Most metals' empty p shells aren't projected on, so their neighbours' counts and shares take in part of that weight.", "The d shell of Y is wide enough to take in part of the neighbours' states, so its weight in the filled states and at the Fermi level can be too high."], "caution": "The crystal's structure or ground state is in some doubt; see the notes after the results.", "values": {"filled_shells": {"Y 4d": {"electrons_per_atom": 2.3, "centre_eV": -1.45, "lower_mark_eV": -4.0, "upper_mark_eV": -0.2}, "Ag 4d": {"electrons_per_atom": 9.7, "centre_eV": -4.92, "lower_mark_eV": -5.1, "upper_mark_eV": -4.7}}, "states_at_the_fermi_level_per_eV_per_atom": 0.93, "mean_states_per_eV_per_atom_in_ranges_from_the_fermi_level": {"−1.5 to 0 eV": 0.71, "−0.3 to 0 eV": 0.75, "0 to 0.3 eV": 1.19, "0 to 1.5 eV": 0.9}, "shares_at_the_fermi_level_percent": {"Y 4d": 67, "Ag 4d": 2, "the rest": 31}, "states_at_the_fermi_level_per_eV_per_atom_of_its_element": {"Y 4d": 1.24, "Ag 4d": 0.087}}, "structure": {"cell": {"a": 7.431}, "sites": [["Y", "8c", 0.25, 0.25, 0.25], ["Mg", "4a", 0, 0, 0], ["Ag", "4b", 0.5, 0.5, 0.5]], "relaxed_in": "r²SCAN", "starting_structure": "a calculated one from the Alexandria database"}, "ground_state": {"method": "r²SCAN", "program": "our DFT code", "energy_above_hull_meV_per_atom": 62, "magnetic_order": "none"}, "notes_on_the_results": {"notes": ["Within 1.5 eV of the Fermi level the density of states, per eV and atom and averaged over about 0.1 eV, is highest (1.46) at +0.25 eV. It stays above half of that from −0.13 to +0.58 eV. Within 1.5 eV of the Fermi level it is lowest (0.28) at +0.80 eV.", "The remaining notes are on the crystal's structure and ground state.", "Another structure of this formula, one from Alexandria in space group P4/mmm, lies 48 meV per atom below the crystal."]}, "run_times": {"this_property": ["Our DFT code, r²SCAN single point with density of states (4 atoms, 8×8×8 k-mesh, 15×15×15 k-mesh for the density of states): 10 s on 4 vCPUs (Intel Xeon)."]}}